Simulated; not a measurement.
{"formula": "Ca4IrZn3", "space_group": "Pmm2", "property": "orbital make-up of the electronic states", "method": {"name": "r²SCAN, with Löwdin's projections of the states", "program": "our DFT code", "known_error": "In our tests on 61 crystals, our DFT code and VASP agreed within 0.05 eV on a centre and 1 point on a share nine times in ten, but another choice of orbitals often changes a share by 10 to 60% of itself, and typically moves a centre by 0.1 eV, or by 0.3 for an early metal's d and 0.7 for a metal's p."}, "notes": ["Our DFT code projects the states on free atoms' orbitals, made orthogonal by Löwdin's method, and our own script averages over energy, so counts and shares are approximate.", "A shell's centre is the mean energy of the middle 80% of its filled states, over all its element's atoms, and its marks are the means around their 10% and 90% points. Its count includes its share of the bonds, so a formally empty shell has one too.", "In our tests against measurement (in arXiv:1505.05245 and arXiv:2007.11150), r²SCAN put the d states of Zn and Cd 1.6 to 3.2 eV too high.", "Energies are from the Fermi level, and states are counted down to −12 eV, or −17 for Zn 3d. A shell may have gaps between its marks, so its centre is a mean and needn't be a level. Weight in a distant band can pull a mark far out, and the centre too.", "Densities of states are of both spins, and are converged to about 5%, except beside narrow peaks and in dips. Those at the Fermi level are averaged over about 0.1 eV, so beside a steep edge they take in its tail.", "The empty d shell of Ca is projected on for the shares, and not for the counts.", "The d shell of Ca is wide enough to take in part of the neighbours' states, so its weight at the Fermi level can be too high.", "These states are calculated without spin–orbit coupling, which would split Ir 5d."], "caution": "Some of these results are doubtful; see the notes after them.", "values": {"filled_shells": {"Ir 5d": {"electrons_per_atom": 8.8, "centre_eV": -1.91, "lower_mark_eV": -2.9, "upper_mark_eV": -1.1}, "Zn 3d": {"electrons_per_atom": 10.0, "centre_eV": -7.35, "lower_mark_eV": -7.7, "upper_mark_eV": -7.1}}, "states_at_the_fermi_level_per_eV_per_atom": 0.58, "mean_states_per_eV_per_atom_in_ranges_from_the_fermi_level": {"−1.5 to 0 eV": 0.54, "−0.3 to 0 eV": 0.61, "0 to 0.3 eV": 0.59, "0 to 1.5 eV": 0.67}, "shares_at_the_fermi_level_percent": {"Ca 3d": 45, "Ir 5d": 7, "the rest": 48}, "states_at_the_fermi_level_per_eV_per_atom_of_its_element": {"Ca 3d": 0.52, "Ir 5d": 0.32, "Zn 3d": 0.007}}, "structure": {"cell": {"a": 4.23, "b": 4.296, "c": 11.007}, "sites": [["Ca", "1a", 0, 0, 0], ["Ca", "1b", 0, 0.5, 0.3106], ["Ca", "1c", 0.5, 0, 0.5385], ["Ca", "1d", 0.5, 0.5, 0.8027], ["Ir", "1a", 0, 0, 0.723], ["Zn", "1b", 0, 0.5, 0.6078], ["Zn", "1c", 0.5, 0, 0.2246], ["Zn", "1d", 0.5, 0.5, 0.1015]], "relaxed_in": "r²SCAN", "starting_structure": "a calculated one from the Alexandria database"}, "ground_state": {"method": "r²SCAN", "program": "our DFT code", "energy_above_hull_meV_per_atom": 26, "magnetic_order": "none"}, "notes_on_the_results": {"notes": ["Within 1.5 eV of the Fermi level the density of states, per eV and atom and averaged over about 0.1 eV, is highest (0.90) at the lower end of that range. Within 1.5 eV of the Fermi level it is lowest (0.36) at −0.45 eV.", "The rest of the states lies in shells that aren't named, such as most elements' outer s, or in no orbital, as between the atoms. At the Fermi level it is so large that the named shells are a poor description. Most metals' empty p shells aren't projected on, so their neighbours' counts and shares take in part of that weight."]}, "run_times": {"this_property": ["Our DFT code, r²SCAN single point with density of states, 2 runs (8 atoms, 288 k-points, 1,440-point k-mesh for the density of states): 39 to 46 s each on 16 vCPUs (AMD EPYC).", "Of these, the runs added for the analysis of the shells (methods run: r²SCAN) used 12 vCPU-minutes.", "Of these, the runs added for the analysis of the Fermi level (methods run: r²SCAN) used 10 vCPU-minutes.", "A calculation may also rest on runs that weren't added for it."]}}